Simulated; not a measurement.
{"formula": "AgPtF6", "space_group": "P-1", "property": "surface energy and band edges", "of": {"face": "(0 1 -1)", "termination": "F, with F at 0.29 Å and 2 F at 1.08 Å beneath it as cut"}, "method": {"name": "r²SCAN on a slab, with HSE06 for the band edges that are marked so", "program": "dft", "known_error": "Magnets with a gap are untested, and on ten faces of other crystals ionisation energies were on average 0.8 eV too low in r²SCAN and 0.4 eV off in HSE06, and up to 1.7 and 1.1 too low."}, "notes": ["The slab was started in the crystal's magnetic order, and no other was tried at the face.", "The band edges given are the crystal's own.", "The surface stress is rough: in our test on one face of a metal, it went from 0.8 to 1.9 N/m with the mesh and the thickness.", "The moments are sizes, for each element's outermost atoms, however deep those lie. Each is within a sphere whose radius is about 0.4 of its atom's shortest bond, so a change in that bond at the face changes the value by that alone.", "The cut parts a slightly buckled plane of atoms, and a face that ends in the whole plane can have very different values.", "The cut breaks 7.0 Ag–F (2.12 to 2.45 Å) bonds per nm², for the two new faces together.", "The slab's atoms weren't shaken in DFT, so any distortion that orders the orbitals at the face may have been missed. In our tests with a U on six faces whose ions have a choice of orbitals, shaking lowered two surface energies, by 12 and 23%.", "The slab is bare and stoichiometric. A learned potential (PET-OMat) chose its cut and starting positions, from which r²SCAN relaxed it, with its middle held. A reconstruction may have been missed.", "The remaining notes are on the crystal's structure and ground state.", "The ground state's two gaps alone don't show whether spin–orbit coupling has inverted the bands.", "r²SCAN can choose the wrong magnetic order, or give one to a crystal that really has none."], "caution": "Some of these results are doubtful; see the notes after them.", "structure": {"cell": {"a": 5.009, "b": 5.062, "c": 10.194, "alpha": 77.09, "beta": 77.55, "gamma": 60.73}, "sites": [["Ag", "1a", 0, 0, 0], ["Ag", "1h", 0.5, 0.5, 0.5], ["Pt", "2i", 0.2013, 0.2867, 0.2497], ["F", "2i", 0.0796, 0.6653, 0.8677], ["F", "2i", 0.1356, 0.4332, 0.634], ["F", "2i", 0.1516, 0.9529, 0.3623], ["F", "2i", 0.2659, 0.6228, 0.1367], ["F", "2i", 0.4669, 0.9833, 0.8657], ["F", "2i", 0.49, 0.2275, 0.3667]], "relaxed_in": "r²SCAN", "starting_structure": "a calculated one from the Materials Cloud three-dimensional crystals database, as copied in the data set Massive Atomic Diversity", "slab": {"atoms": 80, "thickness_A": 19.0, "surface_cell": {"a": 5.01, "b": 11.44, "gamma": 88.3}}}, "values": {"surface_energy_J_per_m2": 0.27, "ionisation_energy_eV": 8.35, "electron_affinity_eV": 8.02, "ionisation_energy_hse06_eV": 9.21, "electron_affinity_hse06_eV": 7.48, "work_function_eV": 8.3, "gap_at_face_eV": 0.0, "tensile_surface_stress_averaged_over_directions_N_per_m": 0.6, "outer_atoms_move_out_from_slab_middle_A": {"F": -0.05}, "moment_within_spheres_of_topmost_atoms_μB": {"Ag": 0.39}, "their_moment_within_spheres_in_the_crystal_μB": {"Ag": 0.49}}, "ground_state": {"method": "r²SCAN", "program": "dft", "energy_above_hull_meV_per_atom": 0, "magnetic_order": "ferromagnetic"}, "notes_on_the_results": {"notes": ["The slab has next to no gap. That may be because its faces have states of their own, but also because its d or f electrons have filled other orbitals than in the crystal, so all its values are doubtful.", "HSE06 was run on a mesh that is coarse for a slab with no gap, so its band edges are less sure.", "The values leave out spin–orbit coupling, which takes the crystal's gap from 0.33 to 0.27 eV, and can move both band edges. If it inverts the bands, the real face may have states that cross the gap.", "The remaining notes are on the crystal's structure and ground state.", "Without a U, the gap in r²SCAN of a compound with moments on an open d shell can be several times too narrow."]}, "run_times": {"this_property": ["The learned potential PET-OMat, first guess at the structure, which DFT may not use (16 atoms): 12 s on 4 vCPUs (AMD EPYC).", "The learned potential PET-OMat, screening and relaxations of candidate slabs, 4 runs: from 2.9 min (at most 96 atoms, 1 face) to 16 min (at most 96 atoms, 15 faces) on 16 vCPUs (AMD EPYC), summing to 28 min.", "r²SCAN relaxation in a fixed cell, 9 runs (spin-polarised, cell with vacuum): from 72 s (48 atoms, 10 k-points, 6 steps) to 8.4 min (80 atoms, 32 k-points, 6 steps) on 16 vCPUs (AMD EPYC), summing to 34 min.", "r²SCAN single point, 12 runs (spin-polarised): from 35 s (48 atoms, 8 k-points, cell with vacuum) to 6.1 min (80 atoms, 55 k-points, cell with vacuum) on 16 vCPUs, summing to 32 min.", "r²SCAN single point with band energies, 4 runs (spin-polarised): from 15 s (16 atoms, 96 k-points, bands at 1 k-point) to 9.7 min (80 atoms, 55 k-points, bands at 22 k-points, cell with vacuum) on 16 vCPUs, summing to 23 min.", "r²SCAN single point with band energies (16 atoms, 32 k-points, bands at 1 k-point, spin-polarised): 14 s on 4 vCPUs (AMD EPYC).", "HSE06 single point with band energies (16 atoms, 32 k-points, bands at 7 k-points, spin-polarised): 45 s on 16 vCPUs (AMD EPYC).", "HSE06 single point, 3 runs (48 atoms, 8 k-points, spin-polarised, cell with vacuum): 5.2 to 7.2 min each on 16 vCPUs (AMD EPYC), summing to 18 min.", "Together these used 36 vCPU-hours.", "These runs were for 3 cuts of its faces together."]}}